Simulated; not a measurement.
{"formula": "BaAl2Sb2O7", "space_group": "R32", "property": "point defect", "of": {"defect": "Mg on Al's site"}, "method": {"name": "r²SCAN supercell at one k-point, searched from several starting structures in PBEsol, corrected for its size, and set against HSE06's band edges", "program": "VASP 6.6.1, with our DFT code for the band edges and the permittivity, and pydefect 0.10.1 for the correction", "known_error": "Twenty-four acceptors' levels were 0.26 eV from measured ones on average, and mostly too deep; formation energies were 0.5 eV off for Schottky and Frenkel pairs, nearly all in halides, and a like calculation of neutral oxygen vacancies was 0.8 eV off."}, "notes": ["Charges from +3 to −1 were calculated, in a supercell of 48 atoms whose images lie 10.2 Å apart. There, at one mean-value k-point, away from Γ, VASP relaxed 15 defect structures with PBEsol, and then, with r²SCAN, the best at each charge that the defect held. A relaxation stops, often at its first step in the second functional, once it is predicted to gain under 4 meV more in the first or 8 meV in the second, and that gain is counted. One that runs out of steps may have up to 50 meV left. The size correction (after Kumagai and Oba) uses a static permittivity of 6.3 to 9.1 by axis.", "Only the nearest neighbours are listed, so longer bonds may be left out.", "The remaining notes are on the crystal's structure and ground state.", "The gap in r²SCAN is typically 20 to 30% too narrow, by our tests."], "caution": "Some of these results are doubtful; see the notes after them.", "structure": {"cell": {"a": 5.461, "c": 24.014}, "sites": [["Ba", "3a", 0, 0, 0], ["Al", "6c", 0, 0, 0.4286], ["Sb", "6c", 0, 0, 0.2205], ["O", "3b", 0, 0, 0.5], ["O", "18f", -0.0001, 0.5899, 0.0691]], "relaxed_in": "r²SCAN", "starting_structure": "a calculated one from the Materials Project"}, "values": {"stable_charges": null, "transition_levels": null, "formation_energy_with_fermi_level_at_valence_band_top_eV": null, "formation_energy_with_fermi_level_in_mid_gap_eV": null}, "ground_state": {"method": "r²SCAN", "program": "our DFT code", "energy_above_hull_meV_per_atom": 2, "magnetic_order": "none"}, "notes_on_the_results": {"notes": ["The band edges are HSE06's, by our DFT code, 4.4 eV apart. Aligned by the mean electrostatic potential, HSE06's valence-band top lies 0.46 eV below r²SCAN's, and its conduction-band bottom 0.22 eV above r²SCAN's, whose gap is 3.76 eV with the supercell's settings. These values leave out spin–orbit coupling, which hardly changes the ground state's gap. Unless it is said below, a deep level stays put while those edges move, so its depth changes by that edge's shift.", "The defect's levels aren't settled, since at a charge of +3, +2 and +1 the whole cell rearranged. Started from the same rearrangement, the perfect supercell gains nothing that matters in PBEsol, so the rearrangement is the defect's own, and reaches too far for this cell.", "The study goes on without counting those runs of the defect, so none of the numbers below is settled. That leaves no calculated state at a charge of +3 and +2, though one there may be stable. It may lie far lower, so any formation energy below may be far too high, and any charge beyond those that were calculated is a guess. As the Fermi level rises through the gap, the defect's charge goes from 0 to −1. (0/−1) lies 1.81 eV above the valence-band top and 2.63 eV below the conduction-band bottom: its hole traps itself on and around one Sb (one with 3 O neighbours). That comes from the closed shell's own orbital, counted from the band edge, which avoids the self-interaction that spreads such a carrier. This level moves with that edge, so HSE06's shift is no part of its depth. In our tests a carrier that spreads this far over its neighbours came out 0.2 to 0.3 eV too deep in a cell of the usual size. A missing state could only deepen the acceptor level.", "At a charge of −1, it has 4 O at 1.87 to 1.93 Å, where Al had 4 O at 1.72 to 1.77 Å. At a charge of 0 the defect has the trapped hole. 32% of its orbital is on one Sb, with 52% in all on three O nearby. The Sb's 3 bonds to O, of 1.92 to 1.97 Å, change by between −0.03 and +0.02 Å. At one O, the angle between its two bonds closes from 179° to 135°. A bond forms between one O and one Sb, which close from 3.41 to 2.24 Å.", "Formation energy, not settled: 1.59 eV with the Fermi level in mid-gap (2.00 eV at the valence-band top and −0.63 eV at the conduction-band bottom), under the conditions of growth that favour the defect most, with chemical potentials, counted from the elements at 0 K, of −3.65 eV for Mg and −4.69 eV for Al, in equilibrium with elemental Sb, solid BaAl₂O₄ from the Materials Project, solid Ba₂Sb₂O₅ from the Materials Project, solid BaAl₄Sb₂O₁₂ from the Materials Project and solid MgAl₂O₄ from the Materials Project. Where the energy is below zero, the defect would form until it had moved the Fermi level. These energies put the crystal 2 meV per atom above its competing phases of other formulas, which is within the functional's error, so it is taken as level with them, which narrows the chemical potentials' range or fixes them.", "At a charge of 0 the defect can capture an electron from the conduction-band bottom, which frees 2.63 eV. Its luminescence isn't settled, since its levels aren't, so these numbers are only for information. The atoms then move, by 10.3 amu^½ Å in mass-weighted distance, and give 1.32 eV to phonons, so the emission peaks at 1.31 eV. Of that relaxation, 0.35 eV is the correction for the cell's size, mostly for the ions' polarisation beyond it. The motion and its forces are only those within the cell. By the forces that set off that motion, the phonons' mean energy is 49 meV, and so the Huang–Rhys factor is 27. That makes the band 0.60 eV wide at half its height in the cold, and 0.70 eV at 300 K. The two states' parabolas cross 0.32 eV up, which is the classical barrier to capture without light. Any error in HSE06's gap passes into these energies.", "At a charge of +3, +2 and +1 at least one starting structure didn't settle, or rearranged the whole cell, and is left out.", "These further numbers aren't settled. States at a charge of +3, +2 and +1 aren't counted, since the whole cell rearranged. If they are counted, then by r²SCAN's own states, at +3, +2, +1, 0 and −1, without the trapped one, (+3/+1) lies 0.14 eV above the valence-band top, (+1/0) lies 1.01 eV above the valence-band top and the uncounted state at a charge of +2 misses being stable by 1.43 eV."]}, "run_times": {"this_property": ["Our DFT code, r²SCAN single point (12 atoms, 49 k-points): 8 s on 4 vCPUs (AMD EPYC).", "Our DFT code, HSE06 single point with band energies (12 atoms, 36 k-points, bands at 2 k-points): 34 s on 16 vCPUs (AMD EPYC).", "Our DFT code, r²SCAN single point with band energies (12 atoms, 108 k-points, bands at 4 k-points): 12 s on 4 vCPUs (AMD EPYC).", "Our DFT code, r²SCAN DFPT Γ-point phonons, permittivity and Born charges with their ground state (12 atoms, 49 k-points, further k-points of its own for the field's response): 14 s on 16 vCPUs (AMD EPYC).", "pydefect, finite-size charge corrections, 26 runs: 2 to 4 s each on 4 vCPUs, summing to 80 s.", "Its runs, timed or not, include those on the perfect crystal, and any on an element, but not those behind its hull of competing phases."]}}